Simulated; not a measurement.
{"formula": "CsTlRuO4", "space_group": "I-4", "property": "orbital make-up of the electronic states", "method": {"name": "r²SCAN+rVV10, with Löwdin's projections of the states", "program": "our DFT code", "known_error": "In our tests on 61 crystals, our DFT code and VASP agreed within 0.05 eV on a centre and 1 point on a share nine times in ten, but another choice of orbitals often changes a share by 10 to 60% of itself, and typically moves a centre by 0.1 eV, or by 0.3 for an early metal's d and 0.7 for a metal's p."}, "notes": ["Our DFT code projects the states on free atoms' orbitals, made orthogonal by Löwdin's method, and our own script averages over energy, so counts and shares are approximate.", "A shell's centre is the mean energy of the middle 80% of its filled states, over all its element's atoms, and its marks are the means around their 10% and 90% points. Its count includes its share of the bonds, so a formally empty shell has one too.", "What a shell has below the lowest energy that is counted, as in the 2s bands of N, O and F, is left out, so its count can be short.", "Energies are from the valence-band top, and states are counted down to −12 eV, or −17 for Cs 5p and Tl 6s. A shell may have gaps between its marks, so its centre is a mean and needn't be a level. Weight in a distant band can pull a mark far out, and the centre too.", "The shares of the highest filled and the lowest empty state are means over any states that are degenerate with them. Those within 0.3 eV can differ, since a flatter band nearby can outweigh that state.", "The rest of the states lies in shells that aren't named, such as most elements' outer s, or in no orbital, as between the atoms. Most metals' empty p shells aren't projected on, so their neighbours' counts and shares take in part of that weight.", "The empty d shell of Cs isn't projected on, so the other atoms' shares take in part of that weight.", "These states are calculated without spin–orbit coupling, which would split Cs 5p and Tl 6p.", "The remaining notes are on the crystal's structure and ground state.", "Without a U, the gap in r²SCAN+rVV10 of a compound with moments on an open d shell can be several times too narrow.", "With spin–orbit coupling a gap in r²SCAN+rVV10 is usually too narrow, so it needn't be nearer the real one than the gap without.", "The magnetic orders were compared without spin–orbit coupling, which is strong on Ru, and can change which is lowest.", "r²SCAN+rVV10 can choose the wrong magnetic order, or give one to a crystal that really has none."], "structure": {"cell": {"a": 6.739, "c": 8.527}, "sites": [["Cs", "2a", 0, 0, 0], ["Tl", "2b", 0, 0, 0.5], ["Ru", "2c", 0, 0.5, 0.25], ["O", "8g", 0.1299, 0.3241, 0.3655]], "relaxed_in": "r²SCAN+rVV10", "starting_structure": "a calculated one from the Alexandria database"}, "values": {"filled_shells": {"Cs 5p": {"electrons_per_atom": 5.9, "centre_eV": -8.32, "lower_mark_eV": -8.4, "upper_mark_eV": -7.5}, "Tl 6s": {"electrons_per_atom": 1.8, "centre_eV": -4.21, "lower_mark_eV": -7.0, "upper_mark_eV": -1.8}, "Tl 6p": {"electrons_per_atom": 0.5, "centre_eV": -4.25, "lower_mark_eV": -7.3, "upper_mark_eV": -0.6}, "Ru 4d": {"electrons_per_atom": 5.5, "centre_eV": -5.7, "lower_mark_eV": -6.9, "upper_mark_eV": -1.0}, "O 2p": {"electrons_per_atom": 4.8, "centre_eV": -3.93, "lower_mark_eV": -6.5, "upper_mark_eV": -1.7}}, "shares_within_0.3_eV_of_the_valence_band_top_percent": {"O 2p": 55, "Ru 4d": 36, "Tl 6p": 4, "Tl 6s": 1, "the rest": 4}, "shares_within_0.3_eV_of_the_conduction_band_bottom_percent": {"Ru 4d": 47, "O 2p": 41, "Tl 6p": 7, "the rest": 5}, "shares_of_the_highest_filled_state_percent": {"O 2p": 49, "Ru 4d": 33, "Tl 6p": 6, "Tl 6s": 4, "the rest": 8}, "shares_of_the_lowest_empty_state_percent": {"Ru 4d": 48, "O 2p": 38, "Tl 6p": 10, "the rest": 5}}, "ground_state": {"method": "r²SCAN+rVV10", "program": "our DFT code", "energy_above_hull_meV_per_atom": 177, "magnetic_order": "antiferromagnetic"}, "notes_on_the_results": {"notes": ["The highest energy at which Cs 5p holds most of the states is −8.20 eV, and the next band begins 0.95 eV above that."]}, "run_times": {"this_property": ["Our DFT code, r²SCAN+rVV10 single point with density of states (14 atoms, 48 k-points, 567-point k-mesh for the density of states, spin-polarised): 75 s on 16 vCPUs (Intel Xeon)."]}}